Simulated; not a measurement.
{"formula": "Ag2ZnSiSe4", "space_group": "I-4", "property": "lattice thermal conductivity", "of": {"temperature_K": 300}, "method": {"name": "the phonons' Boltzmann equation with three-phonon, four-phonon and isotope scattering, and wave-like tunnelling between branches, on forces from r²SCAN", "program": "The DFT code, phono3py 4.13 and FourPhonon 1.3, with our own scripts for the force constants", "known_error": "In our test of r²SCAN near 300 K on 7 crystals with such strongly damped phonons, it was typically a factor of 1.4 from the measured value, and mostly too low."}, "notes": ["The crystal is taken as perfectly ordered, and any mixing of its elements on one kind of site, as in a solid solution, would usually lower the conductivity, and greatly if their masses differ widely.", "The conductivity is a mean over directions, for the perfect lattice as it is at 0 K, whether or not that survives to this temperature.", "The force constants were fitted to the forces in 178 randomly displaced supercells, with Born charges found by perturbation theory with r²SCAN.", "The strongest bonds set the cubic forces' share, which says little of a loosely held atom.", "The carriers' medians are weighted by the heat that each mode carries, and that of the free path needn't be the product of the other two. These medians follow whichever modes still carry the heat, so more scattering can raise them.", "Branches are counted from the lowest at each wavevector.", "The phonons' mesh has 1,210 wavevectors, and a listed mode's share of the heat is that of all its equivalent wavevectors together. The modes nearest Γ also stand for the longer waves that the mesh misses, so their shares, and those of the lowest frequencies, depend on the mesh. The four-phonon rates are sampled at random, so the lifetime and share of a mode that is scattered mostly that way can be far off.", "Tunnelling between branches is in the conductivity, and is left out of the shares of the heat and of the medians.", "The grains' walls are taken to scatter every phonon. The values by axis within one grain have the bulk crystal's tunnelling.", "An element's sites are numbered in the order in which the structure lists them.", "Wavevectors q are in the reciprocal axes of the conventional cell.", "The remaining notes are on the crystal's structure and ground state.", "r²SCAN puts Cu's and Ag's filled d levels too high, so such a compound's gap is typically 0.6 to 1.1 eV too narrow, and can close."], "caution": "Some of these results are doubtful; see the notes after them.", "values": {"conductivity_W_per_m_K": 0.56, "conductivity_by_axis_W_per_m_K": {"a": 0.61, "b": 0.61, "c": 0.46}, "isotopically_pure_conductivity_W_per_m_K": 0.56, "conductivity_in_100_nm_grains_W_per_m_K": 0.5, "conductivity_by_axis_within_one_100_nm_grain_W_per_m_K": {"a": 0.55, "b": 0.55, "c": 0.42}, "frequency_below_which_heat_is_carried_in_100_nm_grains_cm-1": {"50%": 34, "90%": 120}, "percent_of_heat_by_the_lowest_three_branches_in_100_nm_grains": 48, "lattice_thermal_diffusivity_mm2_per_s": 0.35, "isochoric_heat_capacity_MJ_per_m3_K": 1.61, "heat_carriers": {"median_free_path_nm": 4.7, "median_speed_km_per_s": 1.3, "median_lifetime_ps": 4.1, "percent_of_heat_capacity_that_carries_half_the_heat": 1.4}, "frequency_below_which_heat_is_carried_cm-1": {"50%": 32, "90%": 105}, "percent_of_heat_by_frequency_cm-1": {"0 to 20": 24, "20 to 40": 42, "40 to 60": 14, "60 to 80": 3, "80 to 100": 5, "100 to 120": 3, "120 to 140": 2, "140 to 160": 1, "160 to 180": 1, "over 180": 4}, "percent_of_heat_by_branch": {"1": 16, "2": 19, "3": 15, "4": 7, "5": 20, "6": 4, "7 to 24": 18}, "modes_that_carry_the_most_heat": [{"branch": 3, "at": "q = (1/11, 0, 0)", "equivalent_wavevectors": 4, "frequency_cm-1": 19, "speed_km_per_s": 3.7, "lifetime_ps": 12, "percent_of_heat": 4.4}, {"branch": 2, "at": "q = (1/11, 0, 0)", "equivalent_wavevectors": 4, "frequency_cm-1": 10, "speed_km_per_s": 1.9, "lifetime_ps": 37, "percent_of_heat": 3.8}, {"branch": 5, "at": "q = (1/11, 0, 1/5)", "equivalent_wavevectors": 8, "frequency_cm-1": 32, "speed_km_per_s": 2.8, "lifetime_ps": 8.1, "percent_of_heat": 3.7}, {"branch": 5, "at": "q = (1/11, 1/11, 0)", "equivalent_wavevectors": 4, "frequency_cm-1": 28, "speed_km_per_s": 3.5, "lifetime_ps": 11, "percent_of_heat": 3.5}, {"branch": 1, "at": "q = (1/11, 0, 1/5)", "equivalent_wavevectors": 8, "frequency_cm-1": 11, "speed_km_per_s": 1.3, "lifetime_ps": 30, "percent_of_heat": 3.0}, {"branch": 5, "at": "q = (1/11, 1/11, 1/5)", "equivalent_wavevectors": 8, "frequency_cm-1": 38, "speed_km_per_s": 3.0, "lifetime_ps": 6.2, "percent_of_heat": 2.8}, {"branch": 3, "at": "q = (0, 0, 1/5)", "equivalent_wavevectors": 2, "frequency_cm-1": 21, "speed_km_per_s": 3.2, "lifetime_ps": 9.3, "percent_of_heat": 1.8}, {"branch": 5, "at": "q = (2/11, 0, 0)", "equivalent_wavevectors": 4, "frequency_cm-1": 37, "speed_km_per_s": 3.3, "lifetime_ps": 7.2, "percent_of_heat": 1.7}], "heat_capacity_weighted_anharmonic_linewidth_percent_of_frequency": 5.4, "cubic_forces_at_classical_thermal_displacements_percent_of_harmonic": 22, "four_phonon_percent_of_heat_carrying_phonons_scattering": 32, "tunnelling_percent_of_conductivity": 24}, "structure": {"cell": {"a": 5.981, "c": 10.79}, "sites": [["Ag", "2a", 0, 0, 0], ["Ag", "2c", 0, 0.5, 0.25], ["Zn", "2b", 0, 0, 0.5], ["Si", "2d", 0, 0.5, 0.75], ["Se", "8g", 0.2096, 0.2645, 0.6295]], "relaxed_in": "r²SCAN", "starting_structure": "a calculated one, made by putting other elements into a structure from the Materials Project or the Crystallography Open Database and relaxing it with the learned potential PET-OMat"}, "ground_state": {"method": "r²SCAN", "program": "dft", "energy_above_hull_meV_per_atom": 6, "magnetic_order": "none"}, "notes_on_the_results": {"notes": ["The conductivity would be 52% higher without four-phonon scattering, and 2% lower in the relaxation-time approximation.", "Our own correction for the longest sound waves, which phono3py's mesh samples poorly, gives 8% of the conductivity.", "Tunnelling isn't calculated again for the mean values without four-phonon scattering, with one isotope of each element and in grains, but is held at 0.13 W/(m K).", "By the fitted force constants, the lowest optical mode at Γ is 22 cm⁻¹, moving the atoms mostly perpendicular to c, with 64% of its kinetic energy on Ag (37% on Ag2 and 27% on Ag1) and 31% on Se; and the lowest mode of the waves that double the cell, at the zone-boundary point q = (0, 0, 1), is 25 cm⁻¹, moving the atoms mostly perpendicular to c, with 67% of its kinetic energy on Ag (43% on Ag2 and 24% on Ag1) and 32% on Se. Under 40 cm⁻¹ the fit can be off by tens of cm⁻¹, and can hide a weak instability.", "At 300 K its phonons are strongly damped. Heat then also shifts their frequencies, which is left out, and can change the value by a third or more.", "A separate calculation of its harmonic spectrum, by frozen waves, found no imaginary mode at its own wavevectors."]}, "run_times": {"this_property": ["Drawing of randomly displaced supercells: 1 s on 4 vCPUs (Intel Xeon).", "r²SCAN single point, 92 runs: from 9 s (32 atoms, 12 k-points) to 22 s (40 atoms, 16 k-points) on 16 vCPUs (AMD EPYC), summing to 20 min.", "r²SCAN single point, 90 runs: from 16 s (24 atoms, 9 k-points) to 42 s (40 atoms, 6 k-points) on 4 vCPUs (AMD EPYC), summing to 41 min.", "r²SCAN DFPT permittivity and Born charges with their ground state (8 atoms, 128 k-points, further k-points of its own for the field's response): 39 s on 16 vCPUs (AMD EPYC).", "phono3py and FourPhonon, phonon Boltzmann transport with three-phonon scattering and randomly sampled four-phonon processes, after a fit of force constants to given forces (8 atoms, 1,210 three-phonon q-points): 3.1 min on 16 vCPUs (AMD EPYC).", "Together these used 9.1 vCPU-hours."]}}